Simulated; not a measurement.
{"material": "amorphous Sc₀.₉Nd₀.₁O₁.₂₉N₀.₁₄ on GaN", "family": "amorphous insulators on GaN and silicon carbide", "design": {"channel": "GaN", "host": "Sc", "guest": "Nd", "share": 0.1, "nitrogen": 0.1}, "what": "one periodic stack of amorphous Sc₀.₉Nd₀.₁O₁.₂₉N₀.₁₄ and GaN(0001), with two interfaces", "formula": "Ga120Nd5Sc43H18N128O69", "method": "Quenched from the melt with the learned potential PET-MAD, and partly relaxed in r²SCAN (our DFT code) with the channel's inner planes held. The barriers use this stack's line-up, HSE06 edges for the channel, and dielectric-dependent PBE0 edges for the vibrating glass. The channel is two mirrored halves, whose backs are capped with hydrogen and face each other across a gap.", "check_against_measurements": {"summary": "Barriers for holes were compared with 18 photoemission values from three groups, mostly of simple oxides on GaN. A change of insulator within one group's values was 0.63 eV off, against 1.03 eV for predicting no change, but among the metal oxides alone it was hardly better than predicting no change. Barriers for electrons failed the same check (1.6 eV off, no better than no change), and oxynitrides, the interface's own dipole and the other properties are unchecked.", "properties": {"barrier for holes": {"bar": "missed, with an error in a change of 0.63 eV, where 0.5 was allowed and predicting no change gives 1.03", "least_change_taken_as_resolved": "0.65 eV"}}, "failed": {"barrier for electrons": "an error in a change of 1.63 eV, against a bar of 0.50 and 1.60 for predicting no change"}}, "known_limit": "Against 12 measured cases on GaN and SiC, ten of this method's conduction edges were within about 0.8 eV, as often high as low. MgO's was about 3 eV too low, and that of an oxide of Al and Ti 1.5 eV too high. So a change in the barrier for electrons between insulators was no better than predicting none. Where our DFT code holds a lanthanide's 4f shell in the core, it uses pslibrary's PAW files with an added f projector. That projector was set by agreement with VASP, so a repeat in VASP isn't wholly independent.", "caveats": ["The learned potential treated Nd as La. DFT has Nd with its 4f shell in the core, so the edges leave out any 4f levels.", "By our own rule, a cell is partly crystallised if its cations' strongest Bragg peak is over half a perfect crystal's. Glassy ones have 0.15 to 0.4 of it, and some lie between.", "The hybrid's gaps of these glasses can miss those of real films by about 2 eV either way. Silica's is 9.9 eV against a measured 8.9 (Afanas'ev and Stesmans, 2000), and MgO's barriers on GaN are 2.3 eV for holes and 0.1 for electrons, against a measured 1.2 and 2.8 (Supardan and colleagues, 2019)."], "quench_ps": 13.8, "partly_crystallised": false, "strongest_bragg_peak_of_the_cations": 0.23, "barriers_ev": {"electrons": 1.421, "holes": 0.176}, "r2scan_gap_at_one_k_point_ev": 2.15, "largest_force_left_ev_angstrom": 0.053, "structure_from_learned_potential": {"lattice_angstrom": [[9.567, 5.524, 0.0], [-9.567, 5.524, 0.0], [0.0, 0.0, 47.07]], "sites_fractional": [["Ga", 0.0032, 0.5014, 0.5955], ["Ga", 0.1679, 0.8336, 0.5957], ["Ga", 0.0024, 0.0017, 0.5963], ["Ga", 0.1689, 0.3335, 0.5956], ["Ga", 0.3341, 0.6672, 0.5964], ["Ga", 0.334, 0.1678, 0.5967], ["Ga", 0.5011, 0.5004, 0.5961], ["Ga", 0.6685, 0.8346, 0.5957], ["Ga", 0.5012, 0.0019, 0.5952], ["Ga", 0.6666, 0.3331, 0.5955], ["Ga", 0.8351, 0.668, 0.5948], ["Ga", 0.8335, 0.1669, 0.5961], ["N", 0.1687, 0.6676, 0.5824], ["N", 0.3337, 0.0002, 0.5823], ["N", 0.1677, 0.1676, 0.582], ["N", 0.335, 0.5016, 0.5828], ["N", 0.5001, 0.8337, 0.5826], ["N", 0.5014, 0.3348, 0.5823], ["N", 0.6674, 0.6668, 0.5823], ["N", 0.835, 0.0013, 0.5828], ["N", 0.6677, 0.1676, 0.5821], ["N", 0.8349, 0.4999, 0.5826], ["N", 0.0019, 0.8344, 0.5823], ["N", 0.0015, 0.3339, 0.5825], ["Ga", 0.1672, 0.667, 0.5408], ["Ga", 0.3333, 0.0003, 0.5409], ["Ga", 0.167, 0.1667, 0.5409], ["Ga", 0.3336, 0.5003, 0.541], ["Ga", 0.4999, 0.8332, 0.541], ["Ga", 0.4999, 0.3333, 0.5409], ["Ga", 0.6665, 0.6666, 0.5408], ["Ga", 0.8338, 0.0002, 0.5411], ["Ga", 0.6669, 0.1668, 0.5407], ["Ga", 0.8335, 0.4998, 0.5408], ["Ga", 0.0006, 0.8338, 0.5408], ["Ga", 0.0002, 0.3332, 0.5409], ["N", 0.0, 0.5, 0.5273], ["N", 0.1667, 0.8333, 0.5273], ["N", 0.0, 0.0, 0.5273], ["N", 0.1667, 0.3333, 0.5273], ["N", 0.3333, 0.6667, 0.5273], ["N", 0.3333, 0.1667, 0.5273], ["N", 0.5, 0.5, 0.5273], ["N", 0.6667, 0.8333, 0.5273], ["N", 0.5, 0.0, 0.5273], ["N", 0.6667, 0.3333, 0.5273], ["N", 0.8333, 0.6667, 0.5273], ["N", 0.8333, 0.1667, 0.5273], ["Ga", 0.0, 0.5, 0.4857], ["Ga", 0.1667, 0.8333, 0.4857], ["Ga", 0.0, 0.0, 0.4857], ["Ga", 0.1667, 0.3333, 0.4857], ["Ga", 0.3333, 0.6667, 0.4857], ["Ga", 0.3333, 0.1667, 0.4857], ["Ga", 0.5, 0.5, 0.4857], ["Ga", 0.6667, 0.8333, 0.4857], ["Ga", 0.5, 0.0, 0.4857], ["Ga", 0.6667, 0.3333, 0.4857], ["Ga", 0.8333, 0.6667, 0.4857], ["Ga", 0.8333, 0.1667, 0.4857], ["N", 0.1667, 0.6667, 0.4721], ["N", 0.3333, 1.0, 0.4721], ["N", 0.1667, 0.1667, 0.4721], ["N", 0.3333, 0.5, 0.4721], ["N", 0.5, 0.8333, 0.4721], ["N", 0.5, 0.3333, 0.4721], ["N", 0.6667, 0.6667, 0.4721], ["N", 0.8333, 1.0, 0.4721], ["N", 0.6667, 0.1667, 0.4721], ["N", 0.8333, 0.5, 0.4721], ["N", 0.0, 0.8333, 0.4721], ["N", 1.0, 0.3333, 0.4721], ["Ga", 0.1667, 0.6667, 0.4305], ["Ga", 0.3333, 1.0, 0.4305], ["Ga", 0.1667, 0.1667, 0.4305], ["Ga", 0.3333, 0.5, 0.4305], ["Ga", 0.5, 0.8333, 0.4305], ["Ga", 0.5, 0.3333, 0.4305], ["Ga", 0.6667, 0.6667, 0.4305], ["Ga", 0.8333, 1.0, 0.4305], ["Ga", 0.6667, 0.1667, 0.4305], ["Ga", 0.8333, 0.5, 0.4305], ["Ga", 0.0, 0.8333, 0.4305], ["Ga", 1.0, 0.3333, 0.4305], ["N", 0.0, 0.5, 0.417], ["N", 0.1667, 0.8333, 0.417], ["N", 0.0, 0.0, 0.417], ["N", 0.1667, 0.3333, 0.417], ["N", 0.3333, 0.6667, 0.417], ["N", 0.3333, 0.1667, 0.417], ["N", 0.5, 0.5, 0.417], ["N", 0.6667, 0.8333, 0.417], ["N", 0.5, 0.0, 0.417], ["N", 0.6667, 0.3333, 0.417], ["N", 0.8333, 0.6667, 0.417], ["N", 0.8333, 0.1667, 0.417], ["Ga", 0.0, 0.5, 0.3754], ["Ga", 0.1667, 0.8333, 0.3754], ["Ga", 0.0, 0.0, 0.3754], ["Ga", 0.1667, 0.3333, 0.3754], ["Ga", 0.3333, 0.6667, 0.3754], ["Ga", 0.3333, 0.1667, 0.3754], ["Ga", 0.5, 0.5, 0.3754], ["Ga", 0.6667, 0.8333, 0.3754], ["Ga", 0.5, 0.0, 0.3754], ["Ga", 0.6667, 0.3333, 0.3754], ["Ga", 0.8333, 0.6667, 0.3754], ["Ga", 0.8333, 0.1667, 0.3754], ["N", 0.1667, 0.6667, 0.3618], ["N", 0.3333, 1.0, 0.3618], ["N", 0.1667, 0.1667, 0.3618], ["N", 0.3333, 0.5, 0.3618], ["N", 0.5, 0.8333, 0.3618], ["N", 0.5, 0.3333, 0.3618], ["N", 0.6667, 0.6667, 0.3618], ["N", 0.8333, 1.0, 0.3618], ["N", 0.6667, 0.1667, 0.3618], ["N", 0.8333, 0.5, 0.3618], ["N", 0.0, 0.8333, 0.3618], ["N", 1.0, 0.3333, 0.3618], ["H", 0.3333, 1.0, 0.3401], ["H", 0.1667, 0.1667, 0.3401], ["H", 0.3333, 0.5, 0.3401], ["H", 0.5, 0.8333, 0.3401], ["H", 0.6667, 0.6667, 0.3401], ["H", 0.6667, 0.1667, 0.3401], ["H", 0.8333, 0.5, 0.3401], ["H", 0.0, 0.8333, 0.3401], ["H", 1.0, 0.3333, 0.3401], ["Ga", 0.0077, 0.5082, 0.9993], ["Ga", 0.1651, 0.8437, 0.9974], ["Ga", 0.9952, 0.0022, 0.9947], ["Ga", 0.1681, 0.3339, 0.007], ["Ga", 0.3406, 0.6702, 0.0018], ["Ga", 0.3425, 0.1705, 0.0023], ["Ga", 0.5067, 0.5025, 0.9981], ["Ga", 0.6704, 0.8392, 0.0029], ["Ga", 0.4931, 0.9922, 0.9995], ["Ga", 0.6701, 0.3353, 0.9996], ["Ga", 0.8348, 0.6698, 0.9979], ["Ga", 0.8313, 0.1681, 0.0026], ["N", 0.1722, 0.676, 0.012], ["N", 0.3304, 0.9982, 0.0145], ["N", 0.167, 0.1652, 0.0123], ["N", 0.3378, 0.4993, 0.0137], ["N", 0.5025, 0.8353, 0.0155], ["N", 0.5078, 0.3409, 0.014], ["N", 0.6692, 0.6686, 0.0134], ["N", 0.8389, 0.0058, 0.0145], ["N", 0.6612, 0.1649, 0.0135], ["N", 0.8378, 0.5035, 0.0125], ["N", 0.9979, 0.8382, 0.012], ["N", 0.0024, 0.3382, 0.0141], ["Ga", 0.1672, 0.669, 0.0544], ["Ga", 0.3326, 0.9983, 0.0554], ["Ga", 0.1657, 0.1635, 0.0552], ["Ga", 0.3361, 0.5013, 0.0559], ["Ga", 0.5009, 0.8347, 0.0561], ["Ga", 0.5018, 0.3352, 0.0553], ["Ga", 0.6676, 0.6665, 0.0549], ["Ga", 0.8352, 0.0005, 0.0555], ["Ga", 0.6646, 0.1661, 0.0551], ["Ga", 0.8337, 0.5009, 0.0545], ["Ga", 0.9997, 0.8341, 0.0539], ["Ga", 0.999, 0.3343, 0.0562], ["N", 0.0, 0.5, 0.0688], ["N", 0.1667, 0.8333, 0.0688], ["N", 0.0, 0.0, 0.0688], ["N", 0.1667, 0.3333, 0.0688], ["N", 0.3333, 0.6667, 0.0688], ["N", 0.3333, 0.1667, 0.0688], ["N", 0.5, 0.5, 0.0688], ["N", 0.6667, 0.8333, 0.0688], ["N", 0.5, 0.0, 0.0688], ["N", 0.6667, 0.3333, 0.0688], ["N", 0.8333, 0.6667, 0.0688], ["N", 0.8333, 0.1667, 0.0688], ["Ga", 0.0, 0.5, 0.1104], ["Ga", 0.1667, 0.8333, 0.1104], ["Ga", 0.0, 0.0, 0.1104], ["Ga", 0.1667, 0.3333, 0.1104], ["Ga", 0.3333, 0.6667, 0.1104], ["Ga", 0.3333, 0.1667, 0.1104], ["Ga", 0.5, 0.5, 0.1104], ["Ga", 0.6667, 0.8333, 0.1104], ["Ga", 0.5, 0.0, 0.1104], ["Ga", 0.6667, 0.3333, 0.1104], ["Ga", 0.8333, 0.6667, 0.1104], ["Ga", 0.8333, 0.1667, 0.1104], ["N", 0.1667, 0.6667, 0.124], ["N", 0.3333, 1.0, 0.124], ["N", 0.1667, 0.1667, 0.124], ["N", 0.3333, 0.5, 0.124], ["N", 0.5, 0.8333, 0.124], ["N", 0.5, 0.3333, 0.124], ["N", 0.6667, 0.6667, 0.124], ["N", 0.8333, 1.0, 0.124], ["N", 0.6667, 0.1667, 0.124], ["N", 0.8333, 0.5, 0.124], ["N", 0.0, 0.8333, 0.124], ["N", 1.0, 0.3333, 0.124], ["Ga", 0.1667, 0.6667, 0.1655], ["Ga", 0.3333, 1.0, 0.1655], ["Ga", 0.1667, 0.1667, 0.1655], ["Ga", 0.3333, 0.5, 0.1655], ["Ga", 0.5, 0.8333, 0.1655], ["Ga", 0.5, 0.3333, 0.1655], ["Ga", 0.6667, 0.6667, 0.1655], ["Ga", 0.8333, 1.0, 0.1655], ["Ga", 0.6667, 0.1667, 0.1655], ["Ga", 0.8333, 0.5, 0.1655], ["Ga", 0.0, 0.8333, 0.1655], ["Ga", 1.0, 0.3333, 0.1655], ["N", 0.0, 0.5, 0.1791], ["N", 0.1667, 0.8333, 0.1791], ["N", 0.0, 0.0, 0.1791], ["N", 0.1667, 0.3333, 0.1791], ["N", 0.3333, 0.6667, 0.1791], ["N", 0.3333, 0.1667, 0.1791], ["N", 0.5, 0.5, 0.1791], ["N", 0.6667, 0.8333, 0.1791], ["N", 0.5, 0.0, 0.1791], ["N", 0.6667, 0.3333, 0.1791], ["N", 0.8333, 0.6667, 0.1791], ["N", 0.8333, 0.1667, 0.1791], ["Ga", 0.0, 0.5, 0.2207], ["Ga", 0.1667, 0.8333, 0.2207], ["Ga", 0.0, 0.0, 0.2207], ["Ga", 0.1667, 0.3333, 0.2207], ["Ga", 0.3333, 0.6667, 0.2207], ["Ga", 0.3333, 0.1667, 0.2207], ["Ga", 0.5, 0.5, 0.2207], ["Ga", 0.6667, 0.8333, 0.2207], ["Ga", 0.5, 0.0, 0.2207], ["Ga", 0.6667, 0.3333, 0.2207], ["Ga", 0.8333, 0.6667, 0.2207], ["Ga", 0.8333, 0.1667, 0.2207], ["N", 0.1667, 0.6667, 0.2343], ["N", 0.3333, 1.0, 0.2343], ["N", 0.1667, 0.1667, 0.2343], ["N", 0.3333, 0.5, 0.2343], ["N", 0.5, 0.8333, 0.2343], ["N", 0.5, 0.3333, 0.2343], ["N", 0.6667, 0.6667, 0.2343], ["N", 0.8333, 1.0, 0.2343], ["N", 0.6667, 0.1667, 0.2343], ["N", 0.8333, 0.5, 0.2343], ["N", 0.0, 0.8333, 0.2343], ["N", 1.0, 0.3333, 0.2343], ["H", 0.3333, 1.0, 0.256], ["H", 0.1667, 0.1667, 0.256], ["H", 0.3333, 0.5, 0.256], ["H", 0.5, 0.8333, 0.256], ["H", 0.6667, 0.6667, 0.256], ["H", 0.6667, 0.1667, 0.256], ["H", 0.8333, 0.5, 0.256], ["H", 0.0, 0.8333, 0.256], ["H", 1.0, 0.3333, 0.256], ["Sc", 0.0024, 0.33, 0.6573], ["O", 0.3508, 0.8662, 0.8894], ["Sc", 0.0857, 0.2031, 0.8935], ["O", 0.6563, 0.0318, 0.7992], ["Sc", 0.8407, 0.5058, 0.6573], ["N", 0.8793, 0.723, 0.8941], ["O", 0.6764, 0.5049, 0.6793], ["Nd", 0.2622, 0.6246, 0.8632], ["O", 0.6859, 0.3373, 0.9591], ["O", 0.6811, 0.6929, 0.737], ["O", 0.4569, 0.1295, 0.8468], ["O", 0.6781, 0.8532, 0.9096], ["Sc", 0.3136, 0.0241, 0.879], ["Sc", 0.8088, 0.0196, 0.9399], ["Sc", 0.4801, 0.9807, 0.7727], ["Sc", 0.8397, 0.1688, 0.7707], ["Sc", 0.6556, 0.2954, 0.7597], ["O", 0.0287, 0.5092, 0.9601], ["Sc", 0.3592, 0.1953, 0.7192], ["O", 0.2406, 0.3819, 0.8701], ["O", 0.6445, 0.0067, 0.6844], ["O", 0.0113, 0.6395, 0.8409], ["Sc", 0.3304, 0.0837, 0.814], ["O", 0.0164, 0.9995, 0.6353], ["O", 0.6742, 0.8572, 0.9641], ["Sc", 0.4934, 0.3317, 0.6594], ["O", 0.5293, 0.3506, 0.7383], ["Sc", 0.6706, 0.8896, 0.8282], ["O", 0.379, 0.1761, 0.9648], ["N", 0.3379, 0.1712, 0.6362], ["O", 0.8339, 0.6648, 0.9578], ["O", 0.3807, 0.6254, 0.9087], ["Sc", 0.4866, 0.9913, 0.7128], ["Sc", 0.1714, 0.1664, 0.6592], ["Sc", 0.0028, 0.9233, 0.8636], ["O", 0.5013, 0.5025, 0.6361], ["N", 0.5094, 0.6775, 0.6832], ["O", 0.8294, 0.1789, 0.9637], ["Sc", 0.1389, 0.2759, 0.8281], ["O", 0.7934, 0.4081, 0.9081], ["Nd", 0.2347, 0.7194, 0.9355], ["N", 0.9865, 0.0091, 0.9539], ["O", 0.81, 0.4727, 0.7372], ["Sc", 0.5079, 0.8345, 0.6582], ["O", 0.4949, 0.1594, 0.684], ["O", 0.4653, 0.8293, 0.7433], ["O", 0.0264, 0.1956, 0.6847], ["O", 0.5145, 0.1701, 0.7911], ["O", 0.6521, 0.772, 0.7962], ["O", 0.2355, 0.1938, 0.805], ["Sc", 0.4925, 0.6765, 0.7261], ["Sc", 0.9716, 0.4709, 0.7175], ["O", 0.8042, 0.8466, 0.8491], ["Sc", 0.3428, 0.5024, 0.6627], ["O", 0.5828, 0.5377, 0.9028], ["O", 0.3319, 0.6669, 0.6366], ["N", 0.1168, 0.0135, 0.8997], ["Nd", 0.236, 0.6155, 0.7708], ["Sc", 0.9589, 0.4641, 0.817], ["O", 0.5204, 0.7685, 0.8568], ["O", 0.0264, 0.1221, 0.855], ["O", 0.0106, 0.5072, 0.6354], ["O", 0.6795, 0.063, 0.8569], ["Sc", 0.0012, 0.8387, 0.6586], ["Sc", 0.9768, 0.8359, 0.9326], ["Sc", 0.7971, 0.8136, 0.7701], ["O", 0.8115, 0.3553, 0.8496], ["O", 0.1781, 0.1732, 0.7368], ["Sc", 0.5559, 0.9202, 0.8872], ["O", 0.1703, 0.3356, 0.6354], ["Sc", 0.9197, 0.5698, 0.8794], ["O", 0.6701, 0.3357, 0.6357], ["Sc", 0.3333, 0.0047, 0.6568], ["Sc", 0.2237, 0.1179, 0.9373], ["O", 0.3448, 0.8473, 0.682], ["Sc", 0.3731, 0.4435, 0.9036], ["Sc", 0.6501, 0.1835, 0.8247], ["O", 0.9958, 0.1956, 0.796], ["O", 0.832, 0.1827, 0.6352], ["Sc", 0.1732, 0.3371, 0.7173], ["N", 0.3325, 0.3296, 0.6859], ["O", 0.656, 0.8222, 0.6346], ["O", 0.8471, 0.3468, 0.6809], ["O", 0.6404, 0.0958, 0.913], ["O", 0.1471, 0.4712, 0.8212], ["O", 0.1697, 0.942, 0.8411], ["O", 0.865, 0.0084, 0.753], ["Sc", 0.6725, 0.6794, 0.6595], ["O", 0.4001, 0.151, 0.9113], ["O", 0.9252, 0.2263, 0.9087], ["Sc", 0.6951, 0.5059, 0.9343], ["O", 0.9973, 0.3273, 0.7385], ["O", 0.1348, 0.6485, 0.7323], ["O", 0.8443, 0.8191, 0.6833], ["O", 0.2278, 0.2921, 0.9259], ["O", 0.5075, 0.0075, 0.6351], ["O", 0.158, 0.4889, 0.6836], ["Sc", 0.1747, 0.6698, 0.6631], ["Sc", 0.0869, 0.7857, 0.807], ["N", 0.3534, 0.0194, 0.7376], ["O", 0.798, 0.3148, 0.7915], ["Sc", 0.699, 0.7245, 0.8817], ["O", 0.3684, 0.6639, 0.9638], ["O", 0.6574, 0.1294, 0.7438], ["O", 0.1441, 0.8535, 0.9569], ["O", 0.0933, 0.5887, 0.8961], ["O", 0.4578, 0.9631, 0.9612], ["O", 0.0014, 0.6602, 0.6821], ["Sc", 0.0805, 0.0936, 0.7741], ["Nd", 0.8386, 0.0028, 0.7031], ["O", 0.1694, 0.8275, 0.6359], ["Sc", 0.6782, 0.5233, 0.721], ["Sc", 0.8809, 0.3495, 0.9405], ["Sc", 0.6749, 0.1738, 0.6595], ["O", 0.5354, 0.5222, 0.9584], ["O", 0.1671, 0.9931, 0.6831], ["Sc", 0.7755, 0.2296, 0.8842], ["Sc", 0.5349, 0.6932, 0.9417], ["Nd", 0.1241, 0.8483, 0.7298], ["O", 0.8389, 0.67, 0.6346], ["Sc", 0.5217, 0.1412, 0.9413], ["N", 0.0142, 0.8787, 0.7772], ["O", 0.2982, 0.8741, 0.7958], ["O", 0.3193, 0.5098, 0.7391], ["O", 0.0392, 0.6087, 0.7867]]}, "structure_after_r2scan": {"lattice_angstrom": [[9.567, 5.524, 0.0], [-9.567, 5.524, 0.0], [0.0, 0.0, 47.07]], "sites_fractional": [["Ga", 0.0008, 0.5006, 0.5957], ["Ga", 0.1654, 0.8321, 0.596], ["Ga", 0.0003, 0.0003, 0.5963], ["Ga", 0.1666, 0.3324, 0.5955], ["Ga", 0.3317, 0.6661, 0.5966], ["Ga", 0.3317, 0.1667, 0.5969], ["Ga", 0.4991, 0.4997, 0.5964], ["Ga", 0.6662, 0.8333, 0.5961], ["Ga", 0.4991, 0.0007, 0.5954], ["Ga", 0.664, 0.3319, 0.5957], ["Ga", 0.8325, 0.6675, 0.5952], ["Ga", 0.8311, 0.1658, 0.5961], ["N", 0.1666, 0.6665, 0.5824], ["N", 0.3316, 0.9987, 0.5824], ["N", 0.1655, 0.1666, 0.582], ["N", 0.3332, 0.5008, 0.5828], ["N", 0.4984, 0.8327, 0.5827], ["N", 0.4995, 0.3342, 0.5824], ["N", 0.6654, 0.6661, 0.5824], ["N", 0.8329, 0.0, 0.5829], ["N", 0.6655, 0.1667, 0.5822], ["N", 0.8327, 0.4994, 0.5828], ["N", 0.9998, 0.833, 0.5823], ["N", 0.9992, 0.3331, 0.5826], ["Ga", 0.167, 0.667, 0.541], ["Ga", 0.3331, 0.0001, 0.5411], ["Ga", 0.1667, 0.1666, 0.541], ["Ga", 0.3335, 0.5002, 0.5412], ["Ga", 0.4997, 0.8332, 0.5412], ["Ga", 0.4997, 0.3334, 0.5411], ["Ga", 0.6663, 0.6664, 0.541], ["Ga", 0.8335, 0.0001, 0.5413], ["Ga", 0.6665, 0.1667, 0.5408], ["Ga", 0.8332, 0.4998, 0.5411], ["Ga", 0.0003, 0.8336, 0.541], ["Ga", 1.0, 0.3332, 0.5411], ["N", 0.0, 0.5, 0.5273], ["N", 0.1667, 0.8333, 0.5273], ["N", 0.0, 0.0, 0.5273], ["N", 0.1667, 0.3333, 0.5273], ["N", 0.3333, 0.6667, 0.5273], ["N", 0.3333, 0.1667, 0.5273], ["N", 0.5, 0.5, 0.5273], ["N", 0.6667, 0.8333, 0.5273], ["N", 0.5, 0.0, 0.5273], ["N", 0.6667, 0.3333, 0.5273], ["N", 0.8333, 0.6667, 0.5273], ["N", 0.8333, 0.1667, 0.5273], ["Ga", 0.0, 0.5, 0.4857], ["Ga", 0.1667, 0.8333, 0.4857], ["Ga", 0.0, 0.0, 0.4857], ["Ga", 0.1667, 0.3333, 0.4857], ["Ga", 0.3333, 0.6667, 0.4857], ["Ga", 0.3333, 0.1667, 0.4857], ["Ga", 0.5, 0.5, 0.4857], ["Ga", 0.6667, 0.8333, 0.4857], ["Ga", 0.5, 0.0, 0.4857], ["Ga", 0.6667, 0.3333, 0.4857], ["Ga", 0.8333, 0.6667, 0.4857], ["Ga", 0.8333, 0.1667, 0.4857], ["N", 0.1667, 0.6667, 0.4721], ["N", 0.3333, 1.0, 0.4721], ["N", 0.1667, 0.1667, 0.4721], ["N", 0.3333, 0.5, 0.4721], ["N", 0.5, 0.8333, 0.4721], ["N", 0.5, 0.3333, 0.4721], ["N", 0.6667, 0.6667, 0.4721], ["N", 0.8333, 1.0, 0.4721], ["N", 0.6667, 0.1667, 0.4721], ["N", 0.8333, 0.5, 0.4721], ["N", 0.0, 0.8333, 0.4721], ["N", 1.0, 0.3333, 0.4721], ["Ga", 0.1667, 0.6667, 0.4305], ["Ga", 0.3333, 1.0, 0.4305], ["Ga", 0.1667, 0.1667, 0.4305], ["Ga", 0.3333, 0.5, 0.4305], ["Ga", 0.5, 0.8333, 0.4305], ["Ga", 0.5, 0.3333, 0.4305], ["Ga", 0.6667, 0.6667, 0.4305], ["Ga", 0.8333, 1.0, 0.4305], ["Ga", 0.6667, 0.1667, 0.4305], ["Ga", 0.8333, 0.5, 0.4305], ["Ga", 0.0, 0.8333, 0.4305], ["Ga", 1.0, 0.3333, 0.4305], ["N", 0.0, 0.5, 0.417], ["N", 0.1667, 0.8333, 0.417], ["N", 0.0, 0.0, 0.417], ["N", 0.1667, 0.3333, 0.417], ["N", 0.3333, 0.6667, 0.417], ["N", 0.3333, 0.1667, 0.417], ["N", 0.5, 0.5, 0.417], ["N", 0.6667, 0.8333, 0.417], ["N", 0.5, 0.0, 0.417], ["N", 0.6667, 0.3333, 0.417], ["N", 0.8333, 0.6667, 0.417], ["N", 0.8333, 0.1667, 0.417], ["Ga", 0.0, 0.5, 0.3754], ["Ga", 0.1667, 0.8333, 0.3754], ["Ga", 0.0, 0.0, 0.3754], ["Ga", 0.1667, 0.3333, 0.3754], ["Ga", 0.3333, 0.6667, 0.3754], ["Ga", 0.3333, 0.1667, 0.3754], ["Ga", 0.5, 0.5, 0.3754], ["Ga", 0.6667, 0.8333, 0.3754], ["Ga", 0.5, 0.0, 0.3754], ["Ga", 0.6667, 0.3333, 0.3754], ["Ga", 0.8333, 0.6667, 0.3754], ["Ga", 0.8333, 0.1667, 0.3754], ["N", 0.1667, 0.6667, 0.3618], ["N", 0.3333, 1.0, 0.3618], ["N", 0.1667, 0.1667, 0.3618], ["N", 0.3333, 0.5, 0.3618], ["N", 0.5, 0.8333, 0.3618], ["N", 0.5, 0.3333, 0.3618], ["N", 0.6667, 0.6667, 0.3618], ["N", 0.8333, 1.0, 0.3618], ["N", 0.6667, 0.1667, 0.3618], ["N", 0.8333, 0.5, 0.3618], ["N", 0.0, 0.8333, 0.3618], ["N", 1.0, 0.3333, 0.3618], ["H", 0.3333, 1.0, 0.3401], ["H", 0.1667, 0.1667, 0.3401], ["H", 0.3333, 0.5, 0.3401], ["H", 0.5, 0.8333, 0.3401], ["H", 0.6667, 0.6667, 0.3401], ["H", 0.6667, 0.1667, 0.3401], ["H", 0.8333, 0.5, 0.3401], ["H", 0.0, 0.8333, 0.3401], ["H", 1.0, 0.3333, 0.3401], ["Ga", 0.0048, 0.504, 0.999], ["Ga", 0.1658, 0.8377, 0.997], ["Ga", 0.9964, 0.9995, 0.9953], ["Ga", 0.1676, 0.3331, 0.0068], ["Ga", 0.3392, 0.6687, 0.0009], ["Ga", 0.3383, 0.1675, 0.0009], ["Ga", 0.5068, 0.5015, 0.998], ["Ga", 0.6693, 0.8363, 0.0023], ["Ga", 0.4939, 0.9929, 0.9996], ["Ga", 0.6682, 0.3323, 0.999], ["Ga", 0.8329, 0.6662, 0.9999], ["Ga", 0.8297, 0.1642, 0.0019], ["N", 0.1703, 0.671, 0.0122], ["N", 0.3292, 0.9972, 0.0141], ["N", 0.1658, 0.1643, 0.0127], ["N", 0.3375, 0.4987, 0.0135], ["N", 0.5016, 0.8334, 0.0151], ["N", 0.505, 0.3369, 0.0134], ["N", 0.6681, 0.6673, 0.0141], ["N", 0.8379, 0.0027, 0.0143], ["N", 0.6621, 0.1642, 0.0136], ["N", 0.8359, 0.4991, 0.0129], ["N", 0.9998, 0.8354, 0.0123], ["N", 0.0005, 0.335, 0.0138], ["Ga", 0.1671, 0.6684, 0.0543], ["Ga", 0.3323, 0.9985, 0.0549], ["Ga", 0.1658, 0.1636, 0.0551], ["Ga", 0.3362, 0.5015, 0.0556], ["Ga", 0.5006, 0.8343, 0.0557], ["Ga", 0.5013, 0.3345, 0.0547], ["Ga", 0.6671, 0.6665, 0.0551], ["Ga", 0.8348, 0.0001, 0.0552], ["Ga", 0.6648, 0.1661, 0.0549], ["Ga", 0.8332, 0.4999, 0.0546], ["Ga", 0.0004, 0.8341, 0.0539], ["Ga", 0.9986, 0.3339, 0.0558], ["N", 0.0, 0.5, 0.0688], ["N", 0.1667, 0.8333, 0.0688], ["N", 0.0, 0.0, 0.0688], ["N", 0.1667, 0.3333, 0.0688], ["N", 0.3333, 0.6667, 0.0688], ["N", 0.3333, 0.1667, 0.0688], ["N", 0.5, 0.5, 0.0688], ["N", 0.6667, 0.8333, 0.0688], ["N", 0.5, 0.0, 0.0688], ["N", 0.6667, 0.3333, 0.0688], ["N", 0.8333, 0.6667, 0.0688], ["N", 0.8333, 0.1667, 0.0688], ["Ga", 0.0, 0.5, 0.1104], ["Ga", 0.1667, 0.8333, 0.1104], ["Ga", 0.0, 0.0, 0.1104], ["Ga", 0.1667, 0.3333, 0.1104], ["Ga", 0.3333, 0.6667, 0.1104], ["Ga", 0.3333, 0.1667, 0.1104], ["Ga", 0.5, 0.5, 0.1104], ["Ga", 0.6667, 0.8333, 0.1104], ["Ga", 0.5, 0.0, 0.1104], ["Ga", 0.6667, 0.3333, 0.1104], ["Ga", 0.8333, 0.6667, 0.1104], ["Ga", 0.8333, 0.1667, 0.1104], ["N", 0.1667, 0.6667, 0.124], ["N", 0.3333, 1.0, 0.124], ["N", 0.1667, 0.1667, 0.124], ["N", 0.3333, 0.5, 0.124], ["N", 0.5, 0.8333, 0.124], ["N", 0.5, 0.3333, 0.124], ["N", 0.6667, 0.6667, 0.124], ["N", 0.8333, 1.0, 0.124], ["N", 0.6667, 0.1667, 0.124], ["N", 0.8333, 0.5, 0.124], ["N", 0.0, 0.8333, 0.124], ["N", 1.0, 0.3333, 0.124], ["Ga", 0.1667, 0.6667, 0.1655], ["Ga", 0.3333, 1.0, 0.1655], ["Ga", 0.1667, 0.1667, 0.1655], ["Ga", 0.3333, 0.5, 0.1655], ["Ga", 0.5, 0.8333, 0.1655], ["Ga", 0.5, 0.3333, 0.1655], ["Ga", 0.6667, 0.6667, 0.1655], ["Ga", 0.8333, 1.0, 0.1655], ["Ga", 0.6667, 0.1667, 0.1655], ["Ga", 0.8333, 0.5, 0.1655], ["Ga", 0.0, 0.8333, 0.1655], ["Ga", 1.0, 0.3333, 0.1655], ["N", 0.0, 0.5, 0.1791], ["N", 0.1667, 0.8333, 0.1791], ["N", 0.0, 0.0, 0.1791], ["N", 0.1667, 0.3333, 0.1791], ["N", 0.3333, 0.6667, 0.1791], ["N", 0.3333, 0.1667, 0.1791], ["N", 0.5, 0.5, 0.1791], ["N", 0.6667, 0.8333, 0.1791], ["N", 0.5, 0.0, 0.1791], ["N", 0.6667, 0.3333, 0.1791], ["N", 0.8333, 0.6667, 0.1791], ["N", 0.8333, 0.1667, 0.1791], ["Ga", 0.0, 0.5, 0.2207], ["Ga", 0.1667, 0.8333, 0.2207], ["Ga", 0.0, 0.0, 0.2207], ["Ga", 0.1667, 0.3333, 0.2207], ["Ga", 0.3333, 0.6667, 0.2207], ["Ga", 0.3333, 0.1667, 0.2207], ["Ga", 0.5, 0.5, 0.2207], ["Ga", 0.6667, 0.8333, 0.2207], ["Ga", 0.5, 0.0, 0.2207], ["Ga", 0.6667, 0.3333, 0.2207], ["Ga", 0.8333, 0.6667, 0.2207], ["Ga", 0.8333, 0.1667, 0.2207], ["N", 0.1667, 0.6667, 0.2343], ["N", 0.3333, 1.0, 0.2343], ["N", 0.1667, 0.1667, 0.2343], ["N", 0.3333, 0.5, 0.2343], ["N", 0.5, 0.8333, 0.2343], ["N", 0.5, 0.3333, 0.2343], ["N", 0.6667, 0.6667, 0.2343], ["N", 0.8333, 1.0, 0.2343], ["N", 0.6667, 0.1667, 0.2343], ["N", 0.8333, 0.5, 0.2343], ["N", 0.0, 0.8333, 0.2343], ["N", 1.0, 0.3333, 0.2343], ["H", 0.3333, 1.0, 0.256], ["H", 0.1667, 0.1667, 0.256], ["H", 0.3333, 0.5, 0.256], ["H", 0.5, 0.8333, 0.256], ["H", 0.6667, 0.6667, 0.256], ["H", 0.6667, 0.1667, 0.256], ["H", 0.8333, 0.5, 0.256], ["H", 0.0, 0.8333, 0.256], ["H", 1.0, 0.3333, 0.256], ["Sc", 0.9958, 0.3276, 0.657], ["O", 0.3155, 0.8432, 0.8878], ["Sc", 0.0737, 0.2196, 0.8896], ["O", 0.6392, 0.0133, 0.799], ["Sc", 0.8336, 0.5037, 0.6574], ["N", 0.8595, 0.6773, 0.9026], ["O", 0.669, 0.5008, 0.6794], ["Nd", 0.2367, 0.6238, 0.8587], ["O", 0.6779, 0.3287, 0.9589], ["O", 0.6589, 0.6728, 0.7375], ["O", 0.4375, 0.1136, 0.8459], ["O", 0.6737, 0.8468, 0.9091], ["Sc", 0.2902, 0.0074, 0.877], ["Sc", 0.8124, 0.0107, 0.9388], ["Sc", 0.4668, 0.9643, 0.7728], ["Sc", 0.8279, 0.1609, 0.7686], ["Sc", 0.6349, 0.2788, 0.7596], ["O", 0.0191, 0.4962, 0.9598], ["Sc", 0.3415, 0.1801, 0.7179], ["O", 0.2325, 0.397, 0.8651], ["O", 0.6383, 0.0031, 0.6847], ["O", 0.0137, 0.6234, 0.8421], ["Sc", 0.315, 0.0726, 0.8124], ["O", 0.0117, 0.996, 0.6351], ["O", 0.6737, 0.8505, 0.9636], ["Sc", 0.487, 0.3286, 0.6595], ["O", 0.5078, 0.3321, 0.7384], ["Sc", 0.6522, 0.874, 0.8285], ["O", 0.3562, 0.1719, 0.9628], ["N", 0.332, 0.1675, 0.6362], ["O", 0.8298, 0.657, 0.9606], ["O", 0.3814, 0.6444, 0.9066], ["Sc", 0.4748, 0.9828, 0.713], ["Sc", 0.164, 0.1634, 0.6589], ["Sc", 0.0003, 0.9633, 0.8559], ["O", 0.4966, 0.4999, 0.6362], ["N", 0.5002, 0.6727, 0.6834], ["O", 0.8261, 0.1677, 0.9631], ["Sc", 0.1388, 0.2892, 0.8233], ["O", 0.7714, 0.3822, 0.9076], ["Nd", 0.2137, 0.6872, 0.9329], ["N", 0.9901, 0.0018, 0.9546], ["O", 0.7877, 0.454, 0.737], ["Sc", 0.5017, 0.8304, 0.6583], ["O", 0.4858, 0.1536, 0.684], ["O", 0.4467, 0.814, 0.7441], ["O", 0.0185, 0.1922, 0.6839], ["O", 0.4976, 0.1518, 0.7909], ["O", 0.6576, 0.7622, 0.7974], ["O", 0.2224, 0.1843, 0.8038], ["Sc", 0.4757, 0.6641, 0.7265], ["Sc", 0.9527, 0.461, 0.7178], ["O", 0.7948, 0.8369, 0.8509], ["Sc", 0.3356, 0.4984, 0.6622], ["O", 0.5693, 0.5385, 0.9036], ["O", 0.3255, 0.6638, 0.6365], ["N", 0.0921, 0.0299, 0.8945], ["Nd", 0.2193, 0.6165, 0.7703], ["Sc", 0.9426, 0.45, 0.8154], ["O", 0.4817, 0.7582, 0.8521], ["O", 0.0083, 0.1458, 0.8504], ["O", 0.0045, 0.5054, 0.6354], ["O", 0.658, 0.0404, 0.8564], ["Sc", 0.9951, 0.8362, 0.659], ["Sc", 0.9713, 0.8161, 0.9368], ["Sc", 0.7867, 0.8025, 0.7682], ["O", 0.7967, 0.3388, 0.8493], ["O", 0.1639, 0.1663, 0.7354], ["Sc", 0.5246, 0.8893, 0.887], ["O", 0.1638, 0.3325, 0.6351], ["Sc", 0.9055, 0.5398, 0.8798], ["O", 0.664, 0.333, 0.6356], ["Sc", 0.3271, 0.0004, 0.6567], ["Sc", 0.209, 0.1279, 0.9331], ["O", 0.3374, 0.8419, 0.6816], ["Sc", 0.3646, 0.4597, 0.8983], ["Sc", 0.6339, 0.1644, 0.8243], ["O", 0.9894, 0.1962, 0.7929], ["O", 0.8253, 0.1802, 0.6351], ["Sc", 0.1624, 0.3334, 0.7169], ["N", 0.325, 0.3267, 0.6857], ["O", 0.6507, 0.8187, 0.6349], ["O", 0.8395, 0.344, 0.6805], ["O", 0.6011, 0.0727, 0.9103], ["O", 0.1423, 0.477, 0.8157], ["O", 0.1519, 0.9331, 0.8388], ["O", 0.8511, 0.9979, 0.7516], ["Sc", 0.6667, 0.6774, 0.6606], ["O", 0.3699, 0.1293, 0.9099], ["O", 0.8992, 0.2024, 0.9086], ["Sc", 0.6984, 0.5087, 0.9329], ["O", 0.9746, 0.3108, 0.7368], ["O", 0.1145, 0.6401, 0.7318], ["O", 0.8402, 0.8212, 0.6843], ["O", 0.2215, 0.3074, 0.9211], ["O", 0.5021, 0.0043, 0.6351], ["O", 0.1516, 0.4845, 0.6832], ["Sc", 0.168, 0.6656, 0.6635], ["Sc", 0.0701, 0.7721, 0.8062], ["N", 0.3385, 0.0069, 0.7374], ["O", 0.7788, 0.2974, 0.7911], ["Sc", 0.7162, 0.7199, 0.8852], ["O", 0.3597, 0.6582, 0.9627], ["O", 0.6385, 0.113, 0.7438], ["O", 0.138, 0.825, 0.957], ["O", 0.0727, 0.5457, 0.8961], ["O", 0.4588, 0.9699, 0.9619], ["O", 0.9942, 0.6589, 0.6818], ["Sc", 0.0675, 0.0859, 0.7722], ["Nd", 0.8326, 0.0051, 0.7026], ["O", 0.1635, 0.8246, 0.636], ["Sc", 0.6556, 0.5049, 0.7213], ["Sc", 0.8685, 0.3356, 0.9398], ["Sc", 0.6679, 0.1701, 0.6596], ["O", 0.5383, 0.526, 0.9592], ["O", 0.1633, 0.9918, 0.6834], ["Sc", 0.7472, 0.2037, 0.884], ["Sc", 0.5298, 0.6888, 0.9411], ["Nd", 0.1103, 0.8412, 0.7288], ["O", 0.8331, 0.6693, 0.6349], ["Sc", 0.5021, 0.1341, 0.94], ["N", 0.0057, 0.8717, 0.7754], ["O", 0.2784, 0.8488, 0.7948], ["O", 0.2996, 0.5027, 0.7403], ["O", 0.0091, 0.5944, 0.786]]}, "definitions": "The barrier for holes is the channel's valence edge less the insulator's, and that for electrons is the insulator's conduction edge less the channel's. By our own rule, the glass's valence edge passes over one filled level for every 20 anions, which in oxides usually puts it 0.2 to 0.7 eV under the highest, and with nitrogen can put it further. Its conduction edge passes over up to as many empty levels that are spread over fewer than ten atoms.", "run_times": ["r²SCAN and HSE06 on the channel's crystal in our DFT code (4 atoms): 11 s on 16 vCPUs (Intel Xeon).", "melt, quench and vibrations of the glass with PET-MAD, 6 runs (102 atoms): 1,463 to 1,666 s each on 4 vCPUs (AMD EPYC, Intel Xeon).", "r²SCAN relaxation of the glass in our DFT code, 6 runs (102 atoms): 196 to 900 s each on 16 vCPUs (AMD EPYC, Intel Xeon).", "levels of the glass in our DFT code, once with HSE06 and twice with dielectric-dependent PBE0, 6 runs (102 atoms): 392 to 574 s each on 16 vCPUs (Intel Xeon).", "melt and quench of the insulator on the channel with PET-MAD, 10 runs (293 atoms): 1,364 to 2,075 s each on 16 vCPUs (AMD EPYC).", "r²SCAN relaxation of the stack in our DFT code, 10 runs (383 atoms): 501 to 1,733 s each on 16 vCPUs (Intel Xeon)."]}